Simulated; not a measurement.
{"formula": "C10H6BrNO2", "space_group": "P-1", "property": "effective masses", "method": {"name": "r²SCAN+rVV10 without spin–orbit coupling or phonons, as the bare bands' conductivity masses, averaged over each edge's carriers at 300 K", "program": "The DFT code and BoltzTraP2 26.3.1"}, "notes": ["A carrier's mass is the harmonic mean over directions.", "The distance to the next band is the least at one k-point, among the states within 0.1 eV of the edge.", "Coordinates of k are in the reciprocal axes of the conventional cell."], "caution": "The crystal's structure or ground state is in some doubt; see the notes after the results.", "structure": {"cell": {"a": 7.04, "b": 7.359, "c": 9.215, "alpha": 82.58, "beta": 74.35, "gamma": 90.09}, "sites": [["C", "2i", 0.0257, 0.0518, 0.2687], ["C", "2i", 0.073, 0.8141, 0.6478], ["C", "2i", 0.1192, 0.0768, 0.1195], ["C", "2i", 0.1542, 0.6987, 0.5718], ["C", "2i", 0.2439, 0.5655, 0.4812], ["C", "2i", 0.262, 0.3849, 0.5472], ["C", "2i", 0.3176, 0.6128, 0.3228], ["C", "2i", 0.3528, 0.256, 0.4579], ["C", "2i", 0.4075, 0.4842, 0.2332], ["C", "2i", 0.4253, 0.3076, 0.3018], ["H", "2i", 0.0291, 0.9161, 0.3307], ["H", "2i", 0.199, 0.972, 0.0581], ["H", "2i", 0.2072, 0.3482, 0.6692], ["H", "2i", 0.3094, 0.7522, 0.2714], ["H", "2i", 0.3703, 0.1179, 0.5079], ["H", "2i", 0.4652, 0.5214, 0.1121], ["O", "2i", 0.406, 0.7747, 0.9299], ["O", "2i", 0.461, 0.9821, 0.7323], ["N", "2i", 0.4743, 0.8254, 0.7927], ["Br", "2i", 0.1241, 0.3028, -0.0012]], "relaxed_in": "r²SCAN+rVV10", "starting_structure": "a measured one from the Crystallography Open Database"}, "values": {"electron_mass_mₑ": 3.7, "electron_masses_by_direction_mₑ": {"at 15° from [10−1]": 1.7, "at 21° from the normal to the ac plane": 5.3, "at 21° from [1−11]": 31}, "electron_density_of_states_mass_mₑ": 5.5, "effective_density_of_conduction_states_at_300_K_per_cm3": 3.2e+20, "conduction_bottom_at": "zone-boundary point k = (0, 0.5, 0.5)", "distance_to_the_next_conduction_band_eV": 0.14, "hole_mass_mₑ": 4.3, "hole_masses_by_direction_mₑ": {"at 8° from [1−1−1]": 2.4, "at 16° from a": 4.5, "at 10° from [01−1]": 17}, "hole_density_of_states_mass_mₑ": 4.9, "effective_density_of_valence_states_at_300_K_per_cm3": 2.7e+20, "valence_top_at": "zone-boundary point k = (0.5, 0, 0)", "distance_to_the_next_valence_band_eV": 0.23}, "ground_state": {"method": "r²SCAN+rVV10", "program": "dft", "energy_above_hull_meV_per_atom": 548, "magnetic_order": "none"}, "notes_on_the_results": {"notes": ["The remaining notes are on the crystal's structure and ground state.", "In our tests on crystals of molecules, so narrow a gap in r²SCAN+rVV10 was typically 25 to 40% narrower than HSE06's, which may itself be too narrow."], "on_the_method": {"known_error": "We have no test on crystals of molecules or on bands as narrow as its electrons' and holes', whose masses depend strongly on the functional, and whose real carriers often hop as small polarons."}}, "run_times": {"this_property": ["r²SCAN+rVV10 single point with band energies, 6 runs (40 atoms, 24 k-points): from 8 s (bands at 1 k-point) to 48 s (bands at 320 k-points) on 16 vCPUs (Intel Xeon), summing to 3.2 min.", "BoltzTraP2, band interpolation and Boltzmann transport (40 atoms, 4 bands, 585 irreducible k-points): 4 s on 4 vCPUs (AMD EPYC).", "Together these used 51 vCPU-minutes."]}}